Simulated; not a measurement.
{"formula": "GdCd4O(BO3)3", "space_group": "Cm", "property": "the band gap in the modified Becke–Johnson potential, a semilocal stand-in for a hybrid", "method": {"name": "the mBJ potential, starting from the crystal as relaxed in r²SCAN", "program": "VASP 6.6.1", "run_in": "mBJ", "in_general": "Tran and Blaha's potential (2009) is made for gaps. It is self-consistent on the ground state's structure and magnetic order, without spin–orbit coupling. In our tests against measured gaps, it erred by 0.2 eV without bias for 29 common s–p semiconductors, where r²SCAN was 0.55 too low. mBJ averaged 0.7 too low for wide-gap insulators, 0.4 for empty d shells and 1.3 for copper(I). Open d shells can be far off. VASP gives the potential and its levels, and our own scripts find the band edges.", "caveats": ["In an insulator, potentials of this kind put the f levels of Gd too near the Fermi level. So a real gap that involves them usually comes out too small, and is often missing where the shell holds electrons. With a partly filled shell mBJ's gap can also depend on the program. In our four tests, VASP and an all-electron code differed by 0.2 eV with Gd, and by 0.6 to 1.2 with Eu or Np, in both directions.", "The authors of mBJ fitted its two parameters to the measured band gaps of 23 solids, and this crystal may have been among them."]}, "notes": ["In an insulator, potentials of this kind put the f levels of Gd too near the Fermi level. So a real gap that involves them usually comes out too small, and is often missing where the shell holds electrons. With a partly filled shell mBJ's gap can also depend on the program. In our four tests, VASP and an all-electron code differed by 0.2 eV with Gd, and by 0.6 to 1.2 with Eu or Np, in both directions."], "structure": {"cell": {"a": 7.934, "b": 15.711, "c": 3.528, "beta": 100.12}, "sites": [["Gd", "2a", 0.0018, 0, -0.0058], ["Cd", "4b", 0.1435, 0.3874, 0.336], ["Cd", "4b", 0.2677, 0.1842, 0.6394], ["B", "2a", 0.3752, 0, 0.7082], ["B", "4b", 0.4579, 0.3036, 0.091], ["O", "2a", 0.2011, 0, 0.5849], ["O", "2a", 0.8224, 0, 0.4209], ["O", "4b", 0.0968, 0.1435, 0.0736], ["O", "4b", 0.298, 0.3255, 0.8963], ["O", "4b", 0.4614, 0.0764, 0.7691], ["O", "4b", 0.4797, 0.232, 0.3158]], "relaxed_in": "r²SCAN", "starting_structure": "a measured one from the Crystallography Open Database"}, "values": {"band_gap_in_mBJ_in_eV": 3.75, "excess_of_the_least_direct_gap_over_the_band_gap_in_mBJ_in_eV": 0}, "notes_on_the_results": {"notes": ["Band gap in mBJ, by VASP, on the structure and in the magnetic order that r²SCAN gave: 3.75 eV, direct. That is in the zone of the magnetic cell, which is twice as large as the crystal's primitive cell and folds its bands.", "The potential's strength c, which follows from the cell's mean of |∇ρ|/ρ, is 1.42. Becke and Johnson's own potential has c = 1.", "Band gap in r²SCAN itself, by our DFT code in the ground state: 2.63 eV, indirect.", "Moments within atomic spheres in mBJ: Gd 6.81 μB (r²SCAN has 6.84)."]}, "run_times": {"this_calculation": ["VASP, mBJ ground state and band-edge search, including its r²SCAN start (36 atoms, 24 k-points, spin-polarised): 55 min on 16 vCPUs (Intel Xeon)."]}}